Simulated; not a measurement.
{"material": "amorphous Si₅₇Al₄₃ oxide", "nominal_atomic_percent": {"Al": 15.44, "O": 64.09, "Si": 20.47}, "how_its_cells_were_made": "The learned potential PET-MAD-S 1.6 cooled 6 melts of about 103 atoms (starting temperature 3900 to 4300 K) at 86 to 95 K/ps, with its pressure corrected to DFT's, to 45% of their starting temperature, and then to 300 K in a few ps. VASP, in r²SCAN+rVV10 without spin, then relaxed each glass's atoms and volume at 0 K. Springs kept the hot anions from pairing. So fast a quench leaves more disorder than a real glass has, and the composition may really crystallise or unmix.", "cell": "Number 5 of 6. One cell's values scatter about the glass's.", "atoms_in_the_cell": {"Al": 16, "O": 66, "Si": 21}, "structure": {"method": "A learned potential's quench, last relaxed in r²SCAN+rVV10 by our DFT code.", "cubic_cell_side_angstrom": 11.267, "positions_angstrom": {"Al": [[5.48, 10.36, 9.08], [0.34, 8.43, 3.44], [8.71, 7.12, 4.06], [8.25, 2.65, 7.0], [3.54, 5.85, 10.05], [6.93, 5.0, 5.71], [3.18, 1.42, 2.61], [9.77, 2.12, 1.91], [5.19, 3.28, 6.26], [5.75, 4.5, 0.32], [3.05, 3.02, 0.38], [0.43, 1.45, 10.72], [9.66, 4.48, 4.54], [10.02, 0.18, 6.24], [9.43, 1.24, 9.03], [10.07, 1.94, 4.36]], "O": [[7.01, 7.96, 7.71], [9.95, 5.83, 3.33], [3.63, 4.74, 3.61], [3.09, 6.71, 6.29], [8.37, 5.58, 5.07], [0.3, 7.38, 2.07], [3.63, 7.15, 11.24], [5.73, 8.44, 1.45], [10.21, 8.06, 4.68], [6.51, 3.97, 10.12], [2.4, 3.02, 2.13], [11.11, 1.48, 9.13], [9.22, 0.32, 4.61], [8.59, 3.02, 8.77], [10.42, 9.86, 6.63], [2.12, 0.17, 2.96], [4.82, 0.37, 10.09], [1.91, 3.09, 4.81], [5.11, 8.61, 5.93], [1.78, 2.71, 10.4], [5.1, 1.62, 6.21], [2.17, 5.09, 9.31], [4.66, 10.54, 7.61], [3.64, 9.88, 0.55], [2.67, 9.33, 6.44], [11.22, 9.97, 2.8], [4.45, 1.79, 3.66], [9.49, 7.39, 7.22], [6.83, 3.71, 6.92], [8.91, 2.95, 5.43], [4.32, 10.78, 4.94], [7.52, 7.98, 5.08], [5.85, 4.06, 4.65], [8.79, 8.44, 9.55], [4.0, 4.39, 11.12], [9.3, 11.18, 10.14], [1.1, 5.06, 3.16], [11.02, 1.29, 2.87], [10.45, 2.59, 0.34], [11.12, 5.06, 0.92], [8.92, 1.02, 7.34], [5.59, 3.82, 1.93], [8.37, 1.17, 2.28], [4.45, 6.31, 8.63], [11.06, 4.28, 5.62], [6.7, 0.7, 4.41], [5.78, 6.24, 6.3], [3.69, 1.38, 0.87], [6.37, 6.1, 0.56], [7.77, 9.65, 0.29], [8.14, 5.79, 8.78], [11.07, 4.22, 9.62], [0.74, 0.34, 0.7], [11.21, 1.61, 5.77], [5.7, 6.18, 3.11], [4.05, 4.35, 6.86], [7.55, 10.03, 2.9], [7.18, 10.5, 9.0], [5.75, 11.08, 1.32], [9.78, 3.29, 3.19], [5.28, 8.9, 10.07], [7.94, 7.35, 2.47], [1.32, 3.23, 7.56], [1.76, 8.05, 4.34], [8.85, 4.54, 10.95], [0.68, 7.68, 6.69]], "Si": [[10.5, 8.28, 6.33], [4.47, 0.02, 0.31], [8.26, 9.94, 10.03], [7.94, 0.22, 3.52], [2.22, 4.01, 3.49], [8.37, 7.39, 8.39], [11.23, 5.87, 2.33], [4.44, 8.52, 0.08], [5.2, 4.63, 3.25], [6.77, 9.84, 1.5], [2.08, 7.92, 5.9], [0.77, 3.09, 6.03], [0.67, 0.02, 2.3], [1.29, 3.79, 9.1], [7.95, 4.38, 9.59], [4.17, 9.87, 6.28], [6.44, 7.83, 6.21], [6.52, 6.94, 1.91], [4.23, 5.92, 7.11], [10.4, 4.19, 11.08], [5.14, 0.88, 4.79]]}}, "density": {"method": "The volume that VASP's r²SCAN+rVV10 gave after the learned potential's quench.", "known_error": "It was 4% from the measured density (root mean square) in 45 oxide glasses and dense films.", "g_per_cm3": 2.41}, "thermal_conductivity": {"method": "Calculated by the harmonic theory of Allen and Feldman, in r²SCAN+rVV10 without spin, by our plane-wave PAW DFT code. That relaxed the cell's atoms again at its volume, to 0.003 eV/Å, and found its force constants by perturbation theory, at 500 eV and Γ. They were interpolated to 4×4×4 wavevectors, with the long-ranged forces of the Born charges. A mode's diffusivity sums its couplings to the others by the heat flux, and we gave that sum's delta function a Gaussian's standard deviation of 1.5 meV, which is four spacings of the lower half of the modes. The modes have Bose–Einstein statistics, and the structure is frozen at every temperature. Anharmonicity, the long free paths of sound waves, any electrons' heat and a film's interfaces are left out.", "known_error": "It usually reads low, and it failed its check on films. For about 55 bulk oxide glasses at room temperature, it gave a median 0.8 of the measured value, and 0.65 to 1.1 for eight in ten. About a quarter of those were measured as diffusivities, which we multiplied by our own heat capacities. For 19 oxide and nitride films the median was 0.8 too, but that range was 0.5 to 1.6, and it predicted the changes between one laboratory's films no better than assuming none. In–Zn and In–Ga–Zn oxides read 0.45 to 0.75, and no oxide of Hf or Zr could be checked. Other temperatures are nearly unchecked, and the cold values can be much lower still, as Si₃N₄'s was at 100 K.", "at_300_k_w_per_m_k": 0.897, "along_x_y_and_z_at_300_k_w_per_m_k": [0.887, 0.907, 0.898], "by_temperature_w_per_m_k": {"100 K": 0.414, "150 K": 0.594, "200 K": 0.726, "250 K": 0.823, "300 K": 0.897, "400 K": 0.998, "500 K": 1.06, "600 K": 1.1}}, "dielectric_response": {"method": "Perturbation theory in r²SCAN+rVV10 by our DFT code, on a shifted 2×2×2 mesh, with the ions' part from the harmonic modes at Γ. One soft mode can dominate that part in a cell.", "known_error": "These weren't themselves checked against measurements. In 356 oxide cells both constants were a median 2% above those of a method in VASP, whose static constant erred by about 25% against measured oxides. That one was 1.6 to 1.8 times too high for five of nine films with much La or Zr, and only 0.4 to 0.6 of the four highest measured constants, those of Nb₂O₅, SrTa₂O₆, LaLuO₃ and a bismuth borate.", "electronic_dielectric_constant": 2.3, "static_dielectric_constant": 4.7, "mean_born_charges_e": {"Al": 2.63, "O": -1.65, "Si": 3.17}}, "run_times": ["r²SCAN+rVV10 relaxation, perturbation theory with a field and Allen–Feldman sums in our DFT code (103 atoms): 393 s on 16 vCPUs (AMD EPYC)."]}